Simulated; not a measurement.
{"formula": "TiF4", "space_group": "Pnma", "property": "doping limits", "method": {"name": "r²SCAN+rVV10 supercells of the charged native defects, at one k-point, corrected for their size, and set against HSE06's band edges", "program": "VASP 6.6.1, with our DFT code for the band edges and the permittivity, and pydefect 0.10.1 for the correction", "known_error": "Where two crystals' limits differed by 0.75 eV or more, the one with the lower value had reached the higher measured carrier density in 26 of 26 p-type pairs, mostly against three oxides, and 36 of 47 n-type ones, and in wide gaps the limits can be too hopeful by 0.7 eV or more."}, "notes": ["A limit is the Fermi level at which the first of these native defects costs nothing, and says nothing of whether a dopant dissolves or is shallow. The growth may be as rich in F as the element is at 0 K, and isn't limited by the hot gas.", "The remaining notes are on the crystal's structure and ground state.", "A real form can lie above another if it is made at high pressure or temperature. DFT can also misrank two forms, as r²SCAN puts rutile above anatase, and hcp Co above bcc.", "The gap of a halide in r²SCAN+rVV10 is typically 25 to 35% too narrow, by our tests."], "caution": "Some of these results are doubtful; see the notes after them.", "values": {"host_band_gap_eV": 6.46, "p_type_limit_above_valence_band_eV": null, "n_type_limit_below_conduction_band_eV": null, "growth_for_these_limits": "the best for each doping", "are_only_lower_bounds": true}, "structure": {"cell": {"a": 22.131, "b": 3.859, "c": 9.401}, "sites": [["Ti", "4c", 0.0732, 0.25, 0.1434], ["Ti", "4c", 0.0983, 0.25, 0.5522], ["Ti", "4c", 0.2366, 0.25, 0.297], ["F", "4c", 0.0242, 0.25, 0.6169], ["F", "4c", 0.0694, 0.25, 0.3549], ["F", "4c", 0.0895, 0.25, 0.9633], ["F", "4c", 0.1386, 0.25, 0.7114], ["F", "4c", 0.1606, 0.25, 0.1847], ["F", "4c", 0.1769, 0.25, 0.4511], ["F", "4c", 0.2715, 0.25, 0.7992], ["F", "4c", 0.2753, 0.25, 0.1348], ["F", "4c", 0.296, 0.25, 0.4189], ["F", "4c", 0.3997, 0.25, 0.0345], ["F", "4c", 0.4218, 0.25, 0.6605], ["F", "4c", 0.4943, 0.25, 0.365]], "relaxed_in": "r²SCAN+rVV10", "starting_structure": "a calculated one from the Materials Project"}, "ground_state": {"method": "r²SCAN+rVV10", "program": "our DFT code", "energy_above_hull_meV_per_atom": 9, "magnetic_order": "none"}, "notes_on_the_results": {"notes": ["The limits are from vacancies of Ti and F; interstitial Ti and F; the antisites F on Ti and Ti on F. Of the sites of F, only three were calculated. Net charges are in brackets, with any spin. With its electrons paired, each is taken at its usual charges, or, if it has none, at growing charges of both signs, up to one that is too great for it, and beyond 4 only as far as its ions' full charges lead. Unpaired electrons are tried where one of those states has a level for them. A listed state needn't be the defect's stable one anywhere in the gap, and at a high charge may include carriers that the host traps beside it. The supercell has 180 atoms, and its images lie 9.4 Å apart. There, at one mean-value k-point, away from Γ, VASP relaxed 84 defect structures with PBEsol, and then, with r²SCAN+rVV10, each defect's best at each charge that it held. A relaxation stops, often at its first step in the second functional, once it is predicted to gain under 4 meV more in the first or 8 meV in the second, and that gain is counted. One that runs out of steps may have up to 50 meV left. The size correction (after Kumagai and Oba) uses a static permittivity of 5 to 22 by axis.", "Aligned by the mean electrostatic potential, HSE06's valence-band top lies 1.03 eV below r²SCAN+rVV10's, and its conduction-band bottom 0.65 eV above r²SCAN+rVV10's, whose gap is 4.78 eV with the supercell's settings. HSE06 can make a gap this wide too narrow, and both limits too hopeful. In our tests the limits were up to 0.7 eV too hopeful in main-group oxides and nitrides, and the gaps fell shortest in salts, while those of titanates and a tantalate were about right. The chemical potentials are bounded by the crystal's competing phases, calculated in our DFT code with r²SCAN+rVV10 at 0 K. Any lower form of its own formula is ignored.", "p-type limit: not settled, since a calculation gave no energy for interstitial Ti (4+), which might pin first. The structures that did settle put it at 1.21 eV or more, counted from the valence-band top into the gap. With the Fermi level at that value, Ti on F (5+) and interstitial F (+) cost nothing. This is with chemical potentials, counted from the elements at 0 K, of −17.96 eV for Ti and −0.07 eV for F.", "In that growth, with the Fermi level at the valence-band top, the formation energies, in the order in which the donors would pin it, are −6.04 eV for Ti on F (5+), −1.21 eV for interstitial F (+), −0.76 eV for the F vacancy (+), −1.56 eV for Ti on F (4+, spin 1/2), 1.02 eV for F on Ti (+), 4.32 eV for Ti on F (3+, spin 1), 7.72 eV for Ti on F (2+, spin 3/2) and 13.66 eV for Ti on F (+, spin 2). Ti on F (5+) has 6 F at 1.78 to 2.01 Å, where F had 2 Ti at 1.97 Å (of which 2 Ti are now 3.37 to 3.48 Å away), and lies 0.9 Å off the site, and 4 F atoms have moved 1.2 to 1.6 Å off their sites.", "n-type limit: not settled, since a calculation gave no energy for the F vacancy (−), the Ti vacancy (4−) and interstitial F (−), which might pin first. The structures that did settle put it at −14.65 eV or more, counted from the conduction-band bottom into the gap. Only with the Fermi level at that value would F on Ti (−) cost nothing. This is with chemical potentials, counted from the elements at 0 K, of −4.00 eV for Ti and −3.56 eV for F, in equilibrium with solid TiF₃ from the Materials Project.", "In that growth, with the Fermi level at the conduction-band bottom, the formation energy is 14.65 eV for F on Ti (−). F on Ti (−) has 1 F at 1.42 Å, where Ti had 6 F at 1.74 to 1.98 Å (of which 5 F are now 2.19 to 3.00 Å away), and lies 1.0 Å off the site, and one F atom has moved 1.4 Å off its site, and two F have formed a bond of 1.44 Å.", "F on Ti (3+), F on Ti (2+) and Ti on F (6+) are left out, since each doesn't hold that charge here, and takes electrons from the valence band or from distant atoms. Ti on F (−) is left out, since it doesn't hold that charge here, and gives electrons to the conduction band or to distant atoms. F on Ti (3−), F on Ti (5−) and F on Ti (2−) are left out, since each gave no energy, so a limit may in truth lie deeper in the gap. Whether a defect holds a charge was tested only in PBEsol or r²SCAN, so a state that is left out might be held with the Fermi level between r²SCAN's band edge and HSE06's. One of the runs for each of F on Ti (+), F on Ti (3+), Ti on F (+, spin 2), Ti on F (3+, spin 1), Ti on F (5+) and Ti on F (2+, spin 3/2) gave no usable energy, so a cheaper form may have been missed. A hole or an electron in a wide orbital that is made of a band's own states is taken to move with that band's edge from r²SCAN to HSE06. The formation energies above include that change, which is 0.65 eV for Ti on F (+, spin 2).", "The remaining notes are on the crystal's structure and ground state.", "The crystal lies 9 meV per atom above another structure of this formula, one from our own calculations in space group P-42_1m."]}, "run_times": {"this_property": ["Our DFT code, r²SCAN single point (60 atoms, 12 k-points): 35 s on 4 vCPUs (AMD EPYC).", "Our DFT code, r²SCAN single point (60 atoms, 48 k-points): 28 s on 16 vCPUs (AMD EPYC).", "Our DFT code, r²SCAN single point with band energies, 3 runs (60 atoms, 12 k-points): from 11 s (bands at 6 k-points) to 40 s (bands at 49 k-points) on 16 vCPUs (AMD EPYC), summing to 65 s.", "Our DFT code, HSE06 single point with band energies (60 atoms, 10 k-points, bands at 1 k-point): 3.5 min on 32 vCPUs (AMD EPYC).", "Our DFT code, r²SCAN single point with band energies (60 atoms, 24 k-points, bands at 4 k-points): 15 s on 16 vCPUs (AMD EPYC).", "Our DFT code, r²SCAN DFPT Γ-point phonons, permittivity and Born charges with their ground state (60 atoms, 12 k-points, further k-points of its own for the field's response): 4.1 min on 16 vCPUs (AMD EPYC).", "pydefect, finite-size charge corrections, 65 runs: 3 to 7 s each on 4 vCPUs, summing to 5.1 min.", "Its runs, timed or not, include those on the perfect crystal, and any on an element, but not those behind its hull of competing phases."]}}